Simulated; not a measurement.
{"step": "(CH3)3CNH2* + O* → CH3C(CH2)(CH3)NH2* + OH*", "covered_by": "O*, 10 in the cell, or 9.8 a nm²", "face": "Ru(0001)", "about": "Part of a network of reactions for the thermal atomic layer deposition of Ru on itself. The slab was cut from the crystal at rev-vdW-DF2's lattice (a = 2.711, c = 4.276 Å), and is 6.4 Å thick, with its lowest 50% of atoms held. In rev-vdW-DF2's tests of this slab with Cl, CO and an adatom, a finer k-mesh than the energies' moved an energy of adsorption by up to 0.01 eV (0.5%), a wider cell (where the site was the same) by 0.01 eV (0.6%), and more held layers by 0.07 eV (3.3%), where the percentages are of those energies' mean size.", "method": "Plane-wave PAW DFT in our DFT code. rev-vdW-DF2 made the structures and vibrations, from starts that learned potentials proposed, and r²SCAN+rVV10, optB88-vdW and RPBE are single points on those structures. optB88-vdW is close kin to rev-vdW-DF2, so their agreement shows little. RPBE has no dispersion, so it binds large fragments too weakly, to the slab and to each other. A star marks what is adsorbed. Energies are electronic, with no zero-point energy unless they say so. PET-MAD ran with D3 dispersion. The slab is Ru64, with its lowest 32 atoms held, in a cell of 1.02 nm² by 25 Å, with a dipole correction. Its k-mesh is 2×2 shifted for structures and 3×3 shifted for energies, which are extrapolated from a Gaussian smearing of 0.2 eV. Each energy had a search for lower electronic states. rev-vdW-DF2's also tested for a magnet, and the other methods have spin only where it found one. In a bond or a structure the slab's atoms are marked (s) and the layer's (l), and z is from the slab's highest atom under the layer alone. Atoms count as bonded within 1.22 times the sum of their covalent radii plus 0.1 Å, and hollows of different stacking aren't told apart. Wavenumbers are with the slab held still, so by the reduced mass the stretch of a bond to one of its atoms is too low, by up to about half where that atom is much the lighter. The layer is held still too, so the stretch of a heavy atom's bond to one of its light atoms can be several times too low. The layer's copies are spectators, and whatever the equation names is added to them. Every structure has that same count, which stay whole on the slab but are arranged anew, and its energy is taken against the layer alone, as its own search arranged it, which needn't be the lowest way. What is added can squeeze the spectators into the rest of a small cell, which can cost more than on a wide face at this coverage. Only a metal atom that is added, bare or in a complex, may bond to spectators, and not if one of its ligands is their like. Any other bond to one counts as another species, and so as another step. Whether such a layer would form, or last at a process's temperature, isn't tested here. Each reactant and product is at its lowest found, in a cell of its own with the whole layer.", "the_layer_alone_in_rev-vdW-DF2": {"copies_by_their_bonds": {"O to 3 Ru": 10}}, "search": "The learned potential PET-MAD began 18 scans and 40 guesses with the bonds half made, tried tops in 112 further arrangements of the spectators, and refined the lowest. DFT tried 2 of its lowest paths, and a lower one may exist. Moves between sites, of the spectators too, are taken to be faster than the step.", "known_errors": ["Against 15 barriers of small molecules on Ru, Rh, Ir and NiAl, derived from measurements (three are those of functionals that match molecular beams, one of them RPBE), the mean absolute error was 0.41 eV (46% of the mean size) in rev-vdW-DF2, 0.50 (55%) in r²SCAN+rVV10, 0.35 (39%) in optB88-vdW and 0.16 (18%) in RPBE. On average rev-vdW-DF2 put the 7 from the gas 0.56 eV (77%) too low, the 5 splittings on the surface 0.29 eV (31%) too low and the 3 recombinations 0.28 eV (22%) too high. In rev-vdW-DF2, 29 differences between them of over 0.2 eV (0.87 on average) were 58% off, and 86% had the right sign. So rev-vdW-DF2 missed our pass mark (0.2 eV and 25%, with differences under 50% off and 85% right in sign). RPBE met it. Trends between faces are barely tested. No measured case had a halogen, a precursor or a large ligand, or was on Mo or a silicide.", "That check is of clean faces. Among spectators only two values were checked, water's binding among O on Ru and CO's barrier to burning among O on Rh (with 0.44 of a layer, against the measured 0.5), and the mean absolute error was 0.18 eV (20% of the mean size) in rev-vdW-DF2, 0.33 (37%) in r²SCAN+rVV10, 0.18 (21%) in optB88-vdW and 0.27 (30%) in RPBE. These are too few for a pass.", "A lower arrangement may exist. A fragment that is no step's reactant has seldom had such a start.", "Of 161 random states and tops on covered faces, a search twice as long from another seed found one lower by over 0.1 eV for 29 (18%), by 1.12 eV at most, and only a higher one for 25. It found one for 1 of the 2 that had none.", "In 14 random cases with no spin in the narrower cells, VASP's r²SCAN+rVV10 gave the saddles' heights over their two ends within 0.008 eV of this program's on average (1.0% of their mean size), and 0.04 eV at worst."], "outcome": "The top is a saddle that was converged on DFT's forces, with a negative curvature along its mode. DFT relaxations from its two sides gave the structures before and after it. Those could stop at 0.05 eV/Å, so either may be a shelf and no true minimum.", "top_above_the_reactants_eV": {"covered": {"rev-vdW-DF2": 1.71, "r²SCAN+rVV10": 1.65, "optB88-vdW": 1.81, "RPBE": 2.13, "range": "0.48 eV, 26% of their mean size (0.16 eV without RPBE)"}, "clean": {"rev-vdW-DF2": 1.46, "r²SCAN+rVV10": 1.55, "optB88-vdW": 1.57, "RPBE": 1.68}}, "rise_of_the_top_from_the_clean_face_eV": {"rev-vdW-DF2": 0.95, "r²SCAN+rVV10": 0.83, "optB88-vdW": 0.91, "RPBE": 1.26, "range": "0.43 eV, 44% of their mean size (0.12 eV without RPBE)", "signs": "agree"}, "rates": {"about": "By transition-state theory, at kT/h over the highest in free energy of the top and the two sides, with no tunnelling, diffusion or count of equivalent paths. Where two fragments meet, a constant is per site, and is to be multiplied by both coverages. The adsorbate's atoms vibrate harmonically on a rigid slab, with imaginary modes and those under 50 cm⁻¹ raised to that, which understates the entropy of what is loosely bound. They leave out the layer's own vibrations and the entropy of its arrangements. The products apart have no energy here, so no rise to them is counted.", "°C": [200, 300, 400], "forward": {"rev-vdW-DF2_zero_point_change_to_the_top_eV": -0.17, "rev-vdW-DF2_prefactor_over_the_top_at_300_°C_per_s": "1.3e+12", "log10_rate_constant_per_s": {"rev-vdW-DF2": [-4.4, -1.5, 0.6], "r²SCAN+rVV10": [-3.7, -1.0, 1.0], "optB88-vdW": [-5.4, -2.4, -0.2], "RPBE": [-8.8, -5.2, -2.6], "range": [5.1, 4.2, 3.6], "range_without_RPBE": [1.7, 1.4, 1.2]}}}, "in_rev-vdW-DF2": {"apart": {"(CH3)3CNH2*": "N to 1 Ru", "O*": "O to 3 Ru", "OH*": "O to 3 Ru"}, "along_the_path": {"before": {"eV_against_the_top_on_the_structures_mesh": -1.18, "parting_C6–H8_Å": 1.1, "forming_H8–O17_Å": 2.32, "bonded": "N to 1 Ru; O to 3 Ru"}, "top": {"eV_against_the_top_on_the_structures_mesh": 0.0, "parting_C6–H8_Å": 1.36, "forming_H8–O17_Å": 1.27, "bonded": "C to 1 Ru; N to 1 Ru; O to 2 Ru"}, "after": {"eV_against_the_top_on_the_structures_mesh": -0.61, "parting_C6–H8_Å": 2.13, "forming_H8–O17_Å": 0.98, "bonded": "C to 1 Ru; N to 1 Ru; O to 2 Ru"}}, "at_the_top": {"bonds_to_the_slab_Å": {"C6–Ru(s)": [2.4], "N14–Ru(s)": [2.19], "O17–Ru(s)": [2.02, 2.03]}, "own_bonds_Å": {"C1–C5": 1.53, "C5–C6": 1.54, "C6–H8": 1.36, "C5–C10": 1.53, "C5–N14": 1.52}, "bader_charge_e": -0.48, "bader_charges_e": {"C1": 0.01, "C5": 0.3, "C6": -0.32, "C10": 0.01, "N14": -0.97, "O17": -0.87}, "work_function_eV": {"the_layer_alone": 6.38, "with_it": 5.13}, "wavenumbers_cm-1": "1462i 79 91 123 137 196 235 256 296 319 360 368 409 417 516 542 587 606 638 737 869 905 922 982 993 1035 1100 1136 1152 1217 1237 1286 1327 1356 1377 1430 1432 1443 1452 1458 1562 2882 2937 2942 2946 3008 3012 3021 3029 3279 3346", "to_the_nearest_spectators_Å": ["H16–O(l) 2.11", "H11–O(l) 2.35", "H15–O(l) 2.37"], "structure_Å": "C1 0.00 0.00 4.09; H2 0.21 0.98 3.63; H3 0.79 -0.21 4.83; H4 -0.96 0.05 4.62; C5 -0.03 -1.11 3.03; C6 1.31 -1.15 2.27; H7 1.50 -2.19 1.93; H8 1.46 0.11 1.77; H9 2.16 -0.97 2.94; C10 -0.32 -2.46 3.68; H11 -0.44 -3.26 2.92; H12 -1.23 -2.42 4.29; H13 0.52 -2.75 4.33; N14 -1.18 -0.80 2.09; H15 -2.01 -1.33 2.39; H16 -1.42 0.20 2.21; O17 1.51 1.35 1.53; Ru(s) 1.50 -1.00 -0.12; Ru(s) -1.16 -0.98 -0.10; Ru(s) 0.24 1.34 -0.05; Ru(s) 2.80 1.35 -0.04; O(l) -1.17 2.02 1.18; O(l) 0.16 -4.73 1.20; O(l) -3.76 -2.43 1.24"}}, "run_times": ["a search for a fragment's layers with the learned potential PET-MAD (82 atoms): 707 s on 16 vCPUs (AMD EPYC).", "anneals by molecular dynamics, and relaxations with a learned potential, and not DFT (74 atoms): 107 s on one shared H100.", "relaxations with a learned potential, and not DFT (74 atoms): 1 s on one shared H100.", "rev-vdW-DF2 relaxation of a slab in our DFT code, 4 runs (74 atoms): 36 to 42 s each on 16 vCPUs (AMD EPYC).", "rev-vdW-DF2 single point on a slab in our DFT code, with a search for lower electronic states, 4 runs (74 to 91 atoms): 19 to 414 s each on 16 vCPUs (AMD EPYC).", "a search for a fragment's poses with the learned potential PET-MAD (80 atoms): 494 s on 16 vCPUs (AMD EPYC).", "a search for a step's saddles with the learned potential PET-MAD, 2 runs (81 to 91 atoms): 1,450 to 1,669 s each on 16 vCPUs (AMD EPYC, Intel Xeon).", "a search for a fragment's poses among spectators with the learned potential PET-MAD (90 atoms): 394 s on 16 vCPUs (Intel Xeon).", "rev-vdW-DF2 search for a saddle and its ends in our DFT code, with the learned potential PET-MAD choosing the steps (91 atoms): 745 s on 16 vCPUs (Intel Xeon).", "r²SCAN+rVV10 single point on a slab in our DFT code, with a search for lower electronic states, 2 runs (74 to 91 atoms): 116 to 165 s each on 16 vCPUs (AMD EPYC).", "optB88-vdW single point on a slab in our DFT code, with a search for lower electronic states, 2 runs (74 to 91 atoms): 38 to 138 s each on 16 vCPUs (AMD EPYC, Intel Xeon).", "RPBE single point on a slab in our DFT code, with a search for lower electronic states, 2 runs (74 to 91 atoms): 33 to 71 s each on 16 vCPUs (AMD EPYC, Intel Xeon).", "rev-vdW-DF2 force constants of an adsorbate by finite differences in our DFT code, 3 runs (91 atoms): 872 to 2,117 s each on 16 vCPUs (Intel Xeon)."]}